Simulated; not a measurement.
{"formula": "BaCa3Ni2", "space_group": "C2/m", "property": "electric field gradients and quadrupole couplings", "method": {"name": "r²SCAN+rVV10", "program": "our DFT code", "known_error": "In our tests on 74 crystals, none a known magnet or with a U, 83 quadrupole couplings lay typically 10% from the measured ones, but small ones can be far off, and in four salts with nearly degenerate d orbitals Fe's Mössbauer splittings were mostly 1.6 to 3 times too large."}, "notes": ["The gradients are for atoms at rest. Vzz is the tensor's principal value of largest size. A coupling is the size of eQVzz/h, for the isotope's tabulated quadrupole moment Q (Stone, IAEA, INDC(NDS)-0833, 2021). A site's number counts its element's sites in the structure's order.", "The gradients are those of the magnetic state, whose order, uneven filling of the orbitals or slight distortion can give a site a gradient or an asymmetry that the structure's symmetry forbids. Where it makes a site's atoms differ, the largest is given. An NQR line leaves out the hyperfine field of that order, which would split it."], "caution": "Some of these results are doubtful; see the notes after them.", "values": {"sites": {"Ba": {"Vzz_1e21_V_per_m2": 8.64, "asymmetry": 0.6, "Vzz_axis": "along b", "isotope": "137Ba", "quadrupole_coupling_size_MHz": 49.3, "highest_NQR_line_MHz": 26.1}, "Ca1": {"Vzz_1e21_V_per_m2": 2.01, "asymmetry": 0.96, "isotope": "43Ca", "quadrupole_coupling_size_MHz": 1.98, "highest_NQR_line_MHz": 0.383}, "Ca2": {"Vzz_1e21_V_per_m2": -2.19, "asymmetry": 0.91, "isotope": "43Ca", "quadrupole_coupling_size_MHz": 2.16, "highest_NQR_line_MHz": 0.422}, "Ca3": {"Vzz_1e21_V_per_m2": -2.65, "asymmetry": 0.77, "isotope": "43Ca", "quadrupole_coupling_size_MHz": 2.62, "highest_NQR_line_MHz": 0.526}, "Ni1": {"Vzz_1e21_V_per_m2": -1.05, "asymmetry": 0.37, "isotope": "61Ni", "quadrupole_coupling_size_MHz": 4.13, "highest_NQR_line_MHz": 2.11}, "Ni2": {"Vzz_1e21_V_per_m2": 2.37, "asymmetry": 0.09, "isotope": "61Ni", "quadrupole_coupling_size_MHz": 9.29, "highest_NQR_line_MHz": 4.65}}}, "structure": {"cell": {"a": 17.771, "b": 4.051, "c": 12.675, "beta": 123.86}, "sites": [["Ba", "4i", 0.1567, 0, 0.246], ["Ca", "4i", 0.157, 0, 0.7587], ["Ca", "4i", 0.4068, 0, 0.5453], ["Ca", "4i", 0.4073, 0, 0.0631], ["Ni", "4i", 0.2389, 0, 0.0316], ["Ni", "4i", 0.2374, 0, 0.5346]], "relaxed_in": "r²SCAN+rVV10", "starting_structure": "a calculated one from the Alexandria database"}, "ground_state": {"method": "r²SCAN+rVV10", "program": "our DFT code", "energy_above_hull_meV_per_atom": 59, "magnetic_order": "ferromagnetic", "kind_of_order_is_decided_in_this_method": false}, "notes_on_the_results": {"notes": ["The gradient at Ni1 and Ni2 is less sure than the known error says. In our repeats of gradients over 0.3 × 10²¹ V/m² that passed our other checks, our DFT code's and VASP's sizes differed by over a quarter at 17 of 48 sites of Ni and 12 of 44 of Ir, against 4% of all others.", "At Ca1, Ca2, Ca3, Ni1 and Ni2, a coarser mesh of k-points may change the gradient by up to a quarter, or by 0.04 × 10²¹ V/m² where it is small.", "Where the asymmetry is near 1, Vzz's sign and axis say little.", "The remaining notes are on the crystal's structure and ground state.", "The magnetic order is undecided, since the lowest states are too close to rank with confidence. DFT often gives a metal weak moments that the real one lacks, so this one's may not be real."]}, "run_times": {"this_property": ["Our DFT code, r²SCAN+rVV10 single point with electric field gradients, with its SCF unconverged, 2 runs (12 atoms, 540 k-points, spin-polarised): 10 to 16 min each on 16 vCPUs (AMD EPYC).", "Our DFT code, r²SCAN+rVV10 single point with electric field gradients (12 atoms, 540 k-points, spin-polarised): 12 min on 32 vCPUs (AMD EPYC).", "Our DFT code, r²SCAN+rVV10 single point with electric field gradients (12 atoms, 240 k-points, spin-polarised): 17 min on 16 vCPUs (AMD EPYC).", "Together these used 18 vCPU-hours."]}}